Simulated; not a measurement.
{"formula": "K2CdSb2", "space_group": "C2/m", "property": "electric field gradients and quadrupole couplings", "method": {"name": "r²SCAN+rVV10", "program": "dft", "known_error": "In our tests on 74 crystals, 83 quadrupole couplings of various elements lay typically 10% from the measured ones, and within 25% four times in five, though small ones can be far off."}, "notes": ["The gradients are for atoms at rest. Vzz is the tensor's principal value of largest size. A coupling is the size of eQVzz/h, for the isotope's tabulated quadrupole moment Q (Stone, IAEA, INDC(NDS)-0833, 2021). A site's number counts its element's sites in the structure's order.", "Spin–orbit coupling is left out, which can move the gradients at and beside Sb. In our tests it moved some heavy elements' by next to nothing, and Bi's in Bi₂Se₃ by over half."], "caution": "Some of these results are doubtful; see the notes after them.", "values": {"sites": {"K1": {"Vzz_1e21_V_per_m2": 1.86, "asymmetry": 0.07, "isotope": "39K", "quadrupole_coupling_size_MHz": 2.72, "highest_NQR_line_MHz": 1.36}, "K2": {"Vzz_1e21_V_per_m2": -0.44, "asymmetry": 0.28, "isotope": "39K", "quadrupole_coupling_size_MHz": 0.648, "highest_NQR_line_MHz": 0.328}, "Cd": {"Vzz_1e21_V_per_m2": -7.15, "asymmetry": 0.07}, "Sb1": {"Vzz_1e21_V_per_m2": 31.5, "asymmetry": 0.46, "Vzz_axis": "towards a neighbouring Sb", "isotope": "121Sb", "quadrupole_coupling_size_MHz": 414, "highest_NQR_line_MHz": 120}, "Sb2": {"Vzz_1e21_V_per_m2": -38.0, "asymmetry": 1.0, "isotope": "121Sb", "quadrupole_coupling_size_MHz": 499, "highest_NQR_line_MHz": 132}}}, "structure": {"cell": {"a": 12.094, "b": 5.228, "c": 12.021, "beta": 120.07}, "sites": [["K", "4i", 0.0113, 0, 0.1869], ["K", "4i", 0.1835, 0, 0.602], ["Cd", "4i", 0.2878, 0, 0.1475], ["Sb", "4i", 0.3614, 0, 0.9473], ["Sb", "4i", 0.484, 0, 0.6111]], "relaxed_in": "r²SCAN+rVV10", "starting_structure": "a calculated one from the Alexandria database"}, "ground_state": {"method": "r²SCAN+rVV10", "program": "dft", "energy_above_hull_meV_per_atom": 45, "magnetic_order": "none"}, "notes_on_the_results": {"notes": ["By Löwdin's projections, Sb1's p orbital along the axis of Vzz holds 1.06 electrons, and the two across it 1.56 each on average; Sb2's p orbital along the axis of Vzz holds 1.72 electrons, and the two across it 1.26 each on average. These counts move charge from anions to cations, so they compare only between sites with like neighbours, and to about 0.03 electron. In our tests such counts followed large changes of a gradient, but not always those of about 10%.", "At K1, K2 and Cd, a coarser mesh of k-points may change the gradient by up to a quarter, or by 0.04 × 10²¹ V/m² where it is small.", "Where the asymmetry is near 1, Vzz's sign and axis say little.", "The remaining notes are on the crystal's structure and ground state.", "The ground state's bands, in r²SCAN+rVV10, touch or overlap only slightly, and that functional can close a real gap."]}, "run_times": {"this_property": ["r²SCAN+rVV10 single point with electric field gradients, 2 runs (10 atoms): 22 s (1,280 k-points) and 25 s (675 k-points) on 16 vCPUs.", "r²SCAN+rVV10 single point (10 atoms, 300 k-points): 19 s on 16 vCPUs (AMD EPYC).", "Together these used 18 vCPU-minutes."]}}